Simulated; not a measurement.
{"material": "amorphous SiO₂/largely crystalline HfO₂ with an oxide layer of Mo", "family": "dipole layers between amorphous silica and largely crystalline hafnia", "design": {"dopant": "Mo", "codopant": null, "share": 50}, "added_cations_1e14_per_cm2": {"Mo": 7.26}, "method": "Learned potentials made this structure. NEP89 quenched the two films, and PET-MAD relaxed them, and then, with every mass set to 25 u, melted the middle of the stack at 5000 K, held it at 3200 K for 4.5 ps, cooled it to 1400 K in 9 ps and then to 100 K, and relaxed it. r²SCAN at 500 eV (PAW, Γ point, dipole correction) then relaxed it for up to 12 steps, towards 0.12 eV/Å. Atoms tagged 0 stayed where the potentials put them, and those tagged 2 moved as one body. The undoped stacks' and crystalline oxides' values were calculated beforehand in the DFT code, with the same PAW files. A threshold shift is the vacuum step of a blank, which is the same stack with a layer of HfO₂, less this stack's.", "check_against_measurements": "This method missed its check: for six elements, differences between mean shifts were 0.32 V off, where 0.25 was allowed and predicting no change gives 0.44. That supports a large change's direction, and not its size. The other quantities are unchecked. No measured shift was compared for Mo.", "limits": "There is no silicon channel, gate metal or fixed charge, and the layer was put at the interface by hand. The potentials have no explicit long-range electrostatics. PET-MAD's energies favour large dipoles more than r²SCAN's do, so it probably exaggerates differences between layers. The slab's free faces can set its gap. The melt's height is fixed by an assumed volume for each oxide, which the added thickness mostly repeats.", "note": "This is one small glass. Its step scatters from glass to glass by 0.6 to 1.2 V, depending on the layer, so only the mean of many is a prediction. A state's shares are as the DFT code divides it among the atoms, and another division would give other shares.", "zero_of_the_shifts": "The blank only adds HfO₂ to HfO₂, which should shift nothing, yet its vacuum step lies 0.26 ± 0.05 V from that of the stack with no layer, for an unknown cause. So the zero of these shifts is unsure by about that much, and those from the blank were mostly more negative than the measured ones. This layer's mean shift is negative from the blank and positive from the stack with no layer, so the calculation doesn't show which way it moves a threshold.", "threshold_shift_of_all_cells_V": {"mean": -0.252, "standard_error": 0.083, "cells": 124, "mean_from_the_stack_with_no_layer": 0.008}, "r2SCAN": {"vacuum_step_hafnia_less_silica_eV": 1.881, "slab_gap_eV": 0.685, "highest_filled_state_shares": {"O": 0.95, "Si": 0.0, "Hf": 0.05, "Mo": 0.0}, "lowest_empty_state_shares": {"O": 0.34, "Si": 0.01, "Hf": 0.04, "Mo": 0.62}, "threshold_shift_V": -3.43, "largest_force_left_eV_per_angstrom": 0.214, "dopants": {"Mo": {"effective_coordination_number": 3.81, "oxygen_bond_angstrom": 1.772, "share_of_its_oxygens_on_Si": 0.13, "share_of_its_oxygens_on_Hf": 0.52}}, "Si_O_Si_bridges": 45, "oxygens_on_one_Si": 6, "O_O_bonds": 0}, "structure_from_the_learned_potentials": {"cell_angstrom": [10.5, 10.5, 31.0], "elements": "O O Si O O O O O O O Si O O O Si Si O O Si Si O O Si Si O O Si O Si Si O Si Si Si Si Si O Si Si O Si O Si O O O O O Si O O O O O O Si O O O O O O O Si O O Si O O O O O Hf O O Hf O O O O O Hf Hf Hf O Hf O O O O Hf O O O Hf O O Hf Hf O O O O O O O Hf O O O Hf Hf Hf O O O O O O O O Hf O O O Hf Hf Hf O Hf O Hf O O Hf O O O O Hf Hf Hf O O O Mo O Mo O O O O O O O O Mo O O O O O Mo O O Mo O O Mo Mo O O Mo O O O", "tags": "01011101001011010000100101111100011100000000010100001111011111011111100021121221221111222221221111221121121221112112212122112112122221121122122111111111111111111111111111111111", "positions_angstrom": [[8.918, 8.432, 8.423], [4.975, 8.772, 11.916], [9.775, 1.052, 7.189], [7.512, 9.852, 10.159], [9.724, 8.65, 10.979], [5.402, 0.7, 11.12], [4.837, 8.443, 8.021], [1.332, 8.27, 12.226], [6.283, 1.078, 8.637], [0.777, 1.049, 6.602], [5.088, 7.623, 13.04], [5.702, 6.305, 5.593], [10.416, 0.986, 11.29], [5.162, 6.423, 10.001], [7.134, 6.383, 6.465], [9.019, 1.84, 11.733], [3.78, 4.45, 5.338], [2.109, 9.531, 5.477], [1.842, 8.138, 6.318], [5.511, 2.351, 7.991], [7.412, 4.915, 10.995], [2.535, 3.349, 7.291], [4.111, 5.93, 5.988], [6.491, 6.231, 10.955], [6.579, 3.515, 7.768], [8.774, 0.966, 13.059], [0.679, 0.83, 9.836], [1.856, 5.668, 12.019], [7.511, 8.009, 14.872], [8.398, 8.555, 9.934], [4.159, 5.885, 7.612], [8.142, 3.76, 7.491], [2.794, 3.078, 8.861], [8.893, 4.46, 10.537], [1.309, 5.532, 10.492], [0.86, 8.396, 10.65], [8.94, 2.442, 6.89], [2.239, 0.499, 6.175], [9.228, 8.556, 6.832], [8.087, 7.658, 6.063], [5.133, 6.892, 8.456], [8.111, 5.044, 6.465], [3.501, 2.99, 6.027], [4.367, 2.756, 9.06], [4.866, 2.257, 6.517], [9.434, 3.376, 11.628], [2.849, 6.98, 5.67], [7.993, 6.498, 15.047], [3.508, 9.333, 8.35], [3.264, 0.193, 7.456], [6.653, 6.576, 8.007], [2.259, 8.384, 7.887], [7.567, 7.353, 10.526], [1.181, 9.784, 9.896], [1.41, 7.087, 9.908], [4.244, 10.091, 11.367], [0.204, 7.961, 6.375], [10.185, 5.441, 10.512], [7.75, 1.802, 10.736], [4.37, 3.788, 15.728], [6.048, 8.17, 14.198], [0.917, 10.322, 14.147], [8.663, 4.085, 9.001], [6.696, 0.734, 10.166], [3.664, 9.712, 9.898], [5.152, 6.898, 16.594], [2.035, 6.931, 13.022], [1.878, 1.848, 9.488], [2.158, 4.41, 9.669], [9.102, 10.183, 6.58], [2.8, 1.732, 5.244], [9.939, 0.973, 8.809], [10.309, 8.045, 25.329], [5.016, 0.143, 22.158], [9.576, 7.077, 19.281], [6.809, 2.798, 25.331], [1.391, 7.936, 17.215], [1.562, 4.091, 25.703], [3.309, 1.322, 23.942], [0.026, 5.602, 16.808], [10.307, 9.297, 23.745], [3.309, 2.796, 25.329], [9.897, 9.848, 13.029], [10.332, 0.777, 21.494], [8.953, 2.55, 21.731], [5.981, 6.772, 20.722], [8.559, 1.652, 25.756], [3.309, 6.573, 23.944], [6.81, 6.572, 23.943], [8.557, 9.341, 25.703], [8.559, 5.46, 24.23], [8.057, 1.016, 17.525], [10.31, 6.575, 23.94], [1.558, 1.65, 25.754], [3.324, 4.784, 18.625], [3.554, 1.787, 14.242], [6.725, 4.254, 14.086], [10.375, 4.065, 21.655], [3.309, 8.046, 25.33], [5.058, 1.65, 25.755], [1.727, 0.166, 22.133], [5.898, 6.377, 12.424], [10.308, 1.324, 23.943], [7.266, 8.743, 16.324], [8.588, 5.06, 22.154], [5.06, 6.9, 25.755], [2.945, 6.173, 21.184], [6.808, 9.296, 23.747], [10.308, 4.047, 23.749], [7.54, 10.013, 19.699], [6.818, 9.604, 21.606], [3.394, 0.595, 18.235], [6.81, 8.045, 25.33], [10.356, 9.515, 20.474], [9.791, 4.383, 19.599], [5.055, 4.091, 25.704], [8.555, 4.092, 25.705], [3.549, 1.154, 20.202], [6.809, 1.323, 23.943], [2.417, 9.652, 19.222], [8.561, 6.9, 25.756], [5.059, 0.21, 24.23], [8.102, 5.353, 17.441], [1.156, 2.537, 21.634], [3.309, 4.046, 23.745], [3.412, 2.529, 21.711], [7.221, 3.548, 21.636], [1.558, 0.211, 24.228], [4.864, 5.804, 22.071], [5.059, 5.461, 24.231], [5.058, 9.34, 25.704], [8.557, 0.211, 24.23], [6.808, 4.045, 23.747], [1.396, 5.37, 22.136], [3.332, 9.718, 21.287], [1.557, 9.341, 25.701], [1.842, 6.126, 19.383], [5.32, 2.92, 21.795], [3.309, 9.295, 23.746], [10.309, 2.796, 25.331], [0.923, 8.25, 19.4], [1.558, 5.461, 24.231], [1.558, 6.9, 25.755], [4.656, 9.38, 17.816], [2.795, 5.588, 16.785], [6.418, 2.611, 18.03], [7.441, 7.788, 21.52], [2.989, 2.823, 15.871], [5.266, 3.907, 18.326], [3.584, 7.128, 13.373], [9.981, 1.366, 19.534], [8.671, 8.785, 14.028], [4.366, 6.205, 19.514], [3.082, 0.052, 12.386], [5.266, 1.289, 17.727], [2.173, 8.012, 21.156], [2.746, 0.168, 14.342], [4.987, 8.543, 20.839], [1.205, 6.837, 14.396], [9.294, 3.985, 14.712], [3.692, 9.349, 14.769], [7.181, 2.541, 19.621], [1.353, 6.473, 16.265], [2.855, 2.722, 17.8], [7.152, 5.116, 20.117], [8.64, 5.609, 19.066], [2.59, 0.748, 16.227], [3.11, 4.052, 20.487], [8.951, 0.119, 18.727], [5.889, 8.153, 17.441], [1.639, 3.663, 15.265], [8.505, 0.096, 22.165], [7.842, 4.6, 15.294], [6.754, 7.407, 18.8], [7.218, 3.218, 16.526], [9.96, 9.428, 17.93]]}, "structure_after_r2SCAN": {"cell_angstrom": [10.5, 10.5, 31.0], "elements": "O O Si O O O O O O O Si O O O Si Si O O Si Si O O Si Si O O Si O Si Si O Si Si Si Si Si O Si Si O Si O Si O O O O O Si O O O O O O Si O O O O O O O Si O O Si O O O O O Hf O O Hf O O O O O Hf Hf Hf O Hf O O O O Hf O O O Hf O O Hf Hf O O O O O O O Hf O O O Hf Hf Hf O O O O O O O O Hf O O O Hf Hf Hf O Hf O Hf O O Hf O O O O Hf Hf Hf O O O Mo O Mo O O O O O O O O Mo O O O O O Mo O O Mo O O Mo Mo O O Mo O O O", "tags": "01011101001011010000100101111100011100000000010100001111011111011111100021121221221111222221221111221121121221112112212122112112122221121122122111111111111111111111111111111111", "positions_angstrom": [[8.918, 8.432, 8.423], [4.914, 8.773, 11.828], [9.775, 1.052, 7.189], [7.416, 9.779, 10.088], [9.7, 8.662, 10.941], [5.4, 0.719, 11.117], [4.837, 8.443, 8.021], [1.294, 8.325, 12.198], [6.283, 1.078, 8.637], [0.777, 1.049, 6.602], [5.078, 7.689, 13.009], [5.702, 6.305, 5.593], [10.466, 0.988, 11.285], [5.155, 6.399, 9.984], [7.134, 6.383, 6.465], [9.051, 1.794, 11.763], [3.78, 4.45, 5.338], [2.109, 9.531, 5.477], [1.842, 8.138, 6.318], [5.511, 2.351, 7.991], [7.386, 4.89, 10.969], [2.535, 3.349, 7.291], [4.111, 5.93, 5.988], [6.463, 6.207, 10.974], [6.579, 3.515, 7.768], [8.863, 0.914, 13.082], [0.69, 0.822, 9.828], [1.881, 5.75, 12.031], [7.55, 8.093, 14.817], [8.369, 8.526, 9.936], [4.159, 5.885, 7.612], [8.142, 3.76, 7.491], [2.794, 3.078, 8.861], [8.88, 4.438, 10.556], [1.312, 5.538, 10.521], [0.824, 8.401, 10.619], [8.94, 2.442, 6.89], [2.239, 0.499, 6.175], [9.228, 8.556, 6.832], [8.087, 7.658, 6.063], [5.133, 6.892, 8.456], [8.111, 5.044, 6.465], [3.501, 2.99, 6.027], [4.367, 2.756, 9.06], [4.866, 2.257, 6.517], [9.409, 3.344, 11.637], [2.849, 6.98, 5.67], [7.885, 6.561, 15.083], [3.508, 9.333, 8.35], [3.264, 0.193, 7.456], [6.653, 6.576, 8.007], [2.259, 8.384, 7.887], [7.567, 7.308, 10.533], [1.166, 9.77, 9.841], [1.366, 7.079, 9.892], [4.204, 10.14, 11.366], [0.204, 7.961, 6.375], [10.192, 5.4, 10.539], [7.806, 1.7, 10.739], [4.458, 4.044, 15.464], [6.152, 8.281, 14.025], [1.037, 10.311, 14.217], [8.663, 4.085, 9.001], [6.688, 0.703, 10.169], [3.651, 9.767, 9.87], [5.135, 7.295, 16.506], [2.023, 7.013, 13.056], [1.877, 1.844, 9.452], [2.164, 4.41, 9.686], [9.102, 10.183, 6.58], [2.8, 1.732, 5.244], [9.939, 0.973, 8.809], [10.416, 8.443, 25.339], [5.101, 0.552, 22.161], [9.631, 7.392, 19.052], [6.916, 3.195, 25.341], [1.412, 8.173, 17.139], [1.669, 4.488, 25.713], [3.416, 1.72, 23.952], [0.117, 5.788, 16.973], [10.414, 9.695, 23.755], [3.416, 3.194, 25.339], [10.05, 9.824, 13.08], [10.439, 1.148, 21.528], [9.046, 2.927, 21.755], [6.089, 7.197, 20.676], [8.666, 2.05, 25.766], [3.416, 6.971, 23.954], [6.917, 6.97, 23.953], [8.664, 9.738, 25.713], [8.666, 5.858, 24.241], [8.229, 1.511, 17.56], [10.417, 6.972, 23.95], [1.665, 2.047, 25.764], [3.437, 5.144, 18.645], [3.332, 2.092, 14.041], [7.174, 4.242, 13.709], [10.496, 4.433, 21.699], [3.416, 8.444, 25.341], [5.166, 2.048, 25.765], [1.834, 0.533, 22.132], [5.812, 6.377, 12.411], [10.415, 1.721, 23.953], [7.327, 8.994, 16.162], [8.706, 5.455, 22.158], [5.166, 7.298, 25.765], [3.05, 6.539, 21.186], [6.915, 9.694, 23.757], [10.415, 4.445, 23.759], [7.659, 10.425, 19.67], [6.932, 10.014, 21.604], [3.508, 0.971, 18.277], [6.917, 8.443, 25.34], [10.443, 9.875, 20.458], [9.991, 4.718, 19.637], [5.162, 4.489, 25.714], [8.662, 4.49, 25.715], [3.627, 1.506, 20.21], [6.916, 1.721, 23.954], [2.464, 10.02, 19.128], [8.668, 7.298, 25.766], [5.166, 0.608, 24.24], [8.155, 5.293, 17.452], [1.272, 2.908, 21.671], [3.416, 4.444, 23.756], [3.544, 2.893, 21.749], [7.353, 3.967, 21.66], [1.665, 0.608, 24.238], [4.988, 6.241, 22.049], [5.166, 5.858, 24.241], [5.165, 9.738, 25.714], [8.664, 0.609, 24.24], [6.916, 4.443, 23.758], [1.504, 5.76, 22.134], [3.439, 10.093, 21.323], [1.664, 9.739, 25.712], [1.959, 6.494, 19.362], [5.436, 3.331, 21.778], [3.416, 9.693, 23.756], [10.416, 3.194, 25.341], [0.995, 8.627, 19.381], [1.665, 5.858, 24.241], [1.665, 7.298, 25.766], [4.713, 9.814, 17.671], [2.91, 5.865, 16.756], [6.568, 3.019, 18.005], [7.546, 8.204, 21.476], [3.056, 3.148, 15.735], [5.382, 4.314, 18.174], [3.563, 7.269, 13.422], [10.122, 1.749, 19.572], [8.808, 8.718, 13.97], [4.48, 6.546, 19.493], [3.052, 0.148, 12.343], [5.446, 1.663, 17.966], [2.3, 8.385, 21.113], [2.816, 0.389, 14.384], [5.104, 8.968, 20.775], [1.164, 6.956, 14.4], [9.519, 4.151, 14.921], [3.985, 9.715, 14.668], [7.339, 3.073, 19.586], [1.395, 6.655, 16.302], [2.999, 3.042, 17.658], [7.346, 5.586, 20.095], [8.81, 5.84, 18.982], [2.731, 1.028, 16.165], [3.217, 4.396, 20.479], [9.091, 0.53, 18.736], [5.916, 8.542, 17.328], [1.725, 4.076, 15.229], [8.612, 0.477, 22.168], [7.929, 4.641, 15.169], [6.748, 7.82, 18.689], [7.085, 3.346, 16.241], [10.102, 9.858, 17.901]]}, "run_times": ["melt and quench of 2 cells with the learned potential PET-MAD, 64 runs (176 atoms): 2,245 to 7,920 s each on 4 vCPUs (AMD EPYC, Intel Xeon).", "r²SCAN relaxation, 128 runs (176 atoms): 134 to 1,519 s each on 16 vCPUs (AMD EPYC, Intel Xeon).", "HSE06 single point, 4 runs (176 atoms): 613 to 1,022 s each on 16 vCPUs (AMD EPYC, Intel Xeon)."]}